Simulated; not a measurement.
{"material": "amorphous Ge₂₂In₁₄S₅₈Se₆", "nominal_atomic_percent": {"Ge": 22.0, "In": 14.0, "S": 58.0, "Se": 6.0}, "how_its_cells_were_made": "A learned potential (a NEP) cooled 6 melts of about 100 atoms (starting temperature 1200 K) at 0.7 K/ps, under 0.3 GPa, and another, PET-MAD, annealed them. VASP, in r²SCAN+rVV10 without spin, then relaxed each glass's atoms and volume at 0 K. The melts were cooled under a load, which was chosen to bring six trial glasses near their measured densities. So fast a quench leaves more disorder than a real glass has, and the composition may really crystallise or unmix.", "cell": "Number 6 of 6. One cell's values scatter about the glass's.", "atoms_in_the_cell": {"Ge": 22, "In": 14, "S": 58, "Se": 6}, "structure": {"method": "A learned potential's quench, last relaxed in r²SCAN+rVV10 by our DFT code.", "cubic_cell_side_angstrom": 13.669, "positions_angstrom": {"Ge": [[11.7, 10.69, 6.62], [3.61, 13.34, 2.44], [5.88, 7.8, 5.61], [3.41, 13.09, 5.89], [11.36, 3.09, 3.13], [7.53, 7.86, 3.18], [12.8, 9.64, 9.74], [11.52, 0.04, 1.86], [12.2, 0.52, 5.41], [7.83, 5.22, 8.01], [10.28, 5.76, 1.35], [11.63, 11.64, 12.32], [13.59, 2.67, 11.15], [4.33, 8.52, 10.81], [6.1, 0.66, 4.32], [6.54, 12.6, 7.13], [5.71, 2.56, 1.51], [2.25, 0.81, 9.11], [2.81, 6.46, 5.32], [2.22, 4.3, 12.15], [3.85, 10.48, 0.17], [1.91, 8.53, 2.58]], "In": [[0.54, 3.13, 7.28], [4.99, 5.65, 12.85], [12.98, 10.44, 2.24], [4.43, 5.64, 8.26], [9.6, 8.81, 0.56], [9.06, 0.77, 12.71], [5.34, 12.0, 10.71], [3.66, 1.27, 12.93], [7.23, 1.63, 9.76], [9.61, 12.79, 9.23], [10.81, 4.9, 6.21], [10.18, 3.43, 10.02], [13.16, 7.31, 7.69], [11.91, 7.48, 3.69]], "S": [[9.39, 0.04, 1.39], [6.92, 2.46, 3.36], [3.47, 1.96, 1.94], [7.71, 13.03, 11.08], [3.93, 9.5, 2.23], [2.26, 6.36, 3.15], [4.34, 1.39, 5.49], [12.17, 4.17, 8.17], [9.82, 3.6, 1.6], [4.92, 11.47, 6.12], [5.76, 11.18, 13.09], [0.7, 9.0, 0.8], [4.22, 3.49, 11.57], [0.04, 1.05, 9.61], [5.68, 12.7, 2.85], [6.08, 7.45, 11.62], [0.8, 4.6, 10.49], [3.7, 8.44, 5.91], [9.87, 10.4, 12.36], [4.8, 10.06, 9.31], [13.53, 10.91, 11.42], [8.23, 2.9, 11.71], [5.46, 0.19, 8.65], [9.37, 1.56, 8.45], [2.68, 12.5, 0.58], [11.63, 3.09, 11.99], [3.09, 13.44, 10.97], [12.79, 7.49, 10.13], [7.23, 8.92, 1.32], [2.02, 12.82, 7.63], [11.19, 7.44, 6.15], [6.23, 3.95, 8.9], [11.86, 13.0, 7.26], [4.16, 4.83, 5.93], [7.41, 9.26, 4.94], [9.37, 6.51, 3.34], [9.45, 5.73, 9.37], [7.98, 11.26, 8.01], [0.46, 9.22, 4.21], [11.95, 12.56, 3.77], [2.59, 5.92, 13.52], [5.99, 6.4, 3.91], [0.44, 1.6, 5.34], [9.4, 6.54, 13.21], [7.74, 0.03, 5.63], [2.22, 12.62, 4.03], [2.79, 9.29, 12.29], [12.36, 6.46, 1.44], [10.71, 9.61, 2.67], [11.09, 13.55, 11.32], [2.85, 2.7, 8.2], [12.39, 4.66, 4.29], [12.79, 12.4, 0.5], [8.43, 4.4, 6.08], [1.22, 2.4, 13.01], [12.79, 1.85, 1.93], [6.06, 1.01, 13.65], [1.08, 5.76, 6.61]], "Se": [[6.57, 7.31, 7.89], [0.33, 9.87, 7.68], [6.39, 4.75, 1.09], [10.66, 10.25, 8.92], [10.29, 1.81, 4.82], [2.85, 6.96, 9.74]]}}, "density": {"method": "The volume that VASP's r²SCAN+rVV10 gave after the learned potential's quench.", "known_error": "It was about 4% under the measured density in 32 chalcogenide glasses and films.", "g_per_cm3": 3.6}, "thermal_conductivity": {"method": "Calculated by the harmonic theory of Allen and Feldman, in r²SCAN+rVV10 without spin, by our plane-wave PAW DFT code. That relaxed the cell's atoms again at its volume, to 0.003 eV/Å, and found its force constants by perturbation theory, at 300 eV and Γ. They were interpolated to 4×4×4 wavevectors, with the long-ranged forces of the Born charges. A mode's diffusivity sums its couplings to the others by the heat flux, and we gave that sum's delta function a Gaussian's standard deviation of 0.59 meV, which is four spacings of the lower half of the modes. The modes have Bose–Einstein statistics, and the structure is frozen at every temperature. Anharmonicity, the long free paths of sound waves, any electrons' heat and a film's interfaces are left out.", "known_error": "It usually reads low, and it failed its check on changes. For about 35 chalcogenide glasses and films at room temperature, it gave a median of about 0.75 of the measured value, and 0.6 to 1.15 for eight in ten. Most bulk selenides read about 0.7, as did Ge₂Sb₂Te₅, the best-measured film, while one laboratory's films and two Te-rich glasses mostly read high. It followed the changes among bulk Ge–Ga–Se glasses, but among like tellurides it did worse than assuming none. Other temperatures are unchecked, and many such glasses soften or crystallise below 600 K.", "at_300_k_w_per_m_k": 0.213, "along_x_y_and_z_at_300_k_w_per_m_k": [0.182, 0.207, 0.249], "by_temperature_w_per_m_k": {"100 K": 0.169, "150 K": 0.191, "200 K": 0.202, "250 K": 0.209, "300 K": 0.213, "400 K": 0.217, "500 K": 0.219, "600 K": 0.22}}, "dielectric_response": {"method": "Perturbation theory in r²SCAN+rVV10 by our DFT code, on one shifted k-point, with the ions' part from the harmonic modes at Γ. One soft mode can dominate that part in a cell.", "known_error": "These weren't checked against measurements, and defect levels in a quenched cell's gap can inflate them. In 99 chalcogenide cells the electronic constant was a median 6% above that of a method in VASP, and the static one 9%.", "electronic_dielectric_constant": 5.65, "static_dielectric_constant": 11.8, "mean_born_charges_e": {"Ge": 2.68, "In": 3.06, "S": -1.61, "Se": -1.35}}, "run_times": ["r²SCAN+rVV10 relaxation, perturbation theory with a field and Allen–Feldman sums in our DFT code (100 atoms): 598 s on 16 vCPUs (AMD EPYC)."]}